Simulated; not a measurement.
{"formula": "La2YRh2", "space_group": "P4/mbm", "property": "relaxed structure and formation energy", "method": {"name": "r²SCAN", "program": "dft", "known_error": "On alloys and other crystals with few anions or none in our tests, it missed measured formation enthalpies by 0.05 eV per atom and volumes by 1.5% on average. Its competing phases and elements may have used any of our builds. Put on one zero, their energies agreed within 0.13 meV per atom in nine of ten, but about one magnetic run in fifty ended in another state."}, "notes": ["A learned potential took the relaxation's first steps, and DFT finished it. No distortion of lower symmetry was looked for, except any that an order of spins or orbitals brings, so the crystal may be unstable against one.", "The hull is built from a list of measured and predicted phases of these elements, in the same method. Most of those were relaxed by a learned potential and then loosely by DFT, which in a few left the potential's cell as it was.", "In our tests the cohesive energies of 22 transition metals missed by 0.4 eV per atom on average, and a compound carries its elements' errors in proportion.", "The states at the Fermi level are averaged over about 0.1 eV.", "The formation energy is relative to double hcp La, hcp Y (ferromagnetic in r²SCAN, unlike the real metal; the moments lower that metal by about 40 meV per Y atom) and fcc Rh.", "Our list of phases has no other structure of this formula, so none was compared."], "values": {"formation_energy_eV_per_atom": -0.645, "energy_above_hull_meV_per_atom": 77, "cohesive_energy_eV_per_atom": 5.22, "band_gap_eV": 0.0, "states_at_fermi_level_per_eV_per_atom": 0.88, "unenhanced_sommerfeld_coefficient_mJ_per_K2_per_mol_of_atoms": 2.07, "density_g_per_cm3": 7.56, "volume_Å3_per_atom": 25.16, "magnetic_order": "none", "dimensions_of_bonding": 3, "is_polar": false, "nearest_neighbours_Å": {"La–Rh": 2.96, "Y–Rh": 2.98}, "neighbours": {"La": "6 Rh (2 at 2.96 and 4 at 3.17 Å), 1 La at 3.53 Å and 4 Y at 3.59 Å", "Y": "4 Rh at 2.98 Å and 8 La at 3.59 Å [distorted cuboctahedron]", "Rh": "6 La (2 at 2.96 and 4 at 3.17 Å), 2 Y at 2.98 Å and 1 Rh at 3.27 Å"}, "lowest_mixture_of_other_formulas": [{"formula": "La4Rh3", "space_group": "I-43d", "share_of_atoms": 0.467, "formation_energy_eV_per_atom": -0.736, "structure_is_from": "the Materials Project"}, {"formula": "Y5Rh3", "space_group": "P4/ncc", "share_of_atoms": 0.32, "formation_energy_eV_per_atom": -0.737, "structure_is_by_analogy": true}, {"formula": "La5Rh3", "space_group": "P-1", "share_of_atoms": 0.213, "formation_energy_eV_per_atom": -0.67, "structure_is_from": "Alexandria"}], "energy_above_that_mixture_meV_per_atom": 77}, "structure": {"cell": {"a": 7.796, "c": 4.139}, "sites": [["La", "4g", 0.1602, 0.6602, 0], ["Y", "2b", 0, 0, 0.5], ["Rh", "4h", 0.3517, 0.8517, 0.5]], "relaxed_in": "r²SCAN", "before_relaxation": {"source": "a calculated one from the Alexandria database", "space_group": "P4/mbm", "cell": {"a": 7.826, "c": 4.134}, "sites": [["La", "4g", 0.1604, 0.6604, 0], ["Y", "2b", 0, 0, 0.5], ["Rh", "4h", 0.3539, 0.8539, 0.5]]}}, "notes_on_the_results": {"notes": ["No lower state came from starting with parallel or opposed spins."]}, "run_times": {"relaxation_and_ground_state": ["The learned potential PET-MAD, first guess at the structure, which DFT may not use (10 atoms): 15 s on 4 vCPUs (AMD EPYC).", "r²SCAN single point, 8 runs (10 atoms): from 12 s (160 k-points, light settings) to 22 s (160 k-points, spin-polarised, light settings) on 4 vCPUs (AMD EPYC), summing to 2.4 min.", "r²SCAN single point, 3 runs (10 atoms, 160 k-points, spin-polarised, light settings): 10 to 24 s each on 16 vCPUs (AMD EPYC), summing to 45 s.", "r²SCAN relaxation (10 atoms, 160 k-points, 7 steps): 13 s on 16 vCPUs (AMD EPYC).", "r²SCAN single point with band energies (10 atoms, 180 k-points, bands at 109 k-points): 15 s on 16 vCPUs (AMD EPYC).", "Together these used 30 vCPU-minutes."]}}